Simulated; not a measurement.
{"formula": "GdYPI2", "space_group": "P3m1", "property": "magnetic ground state among collinear orders", "method": {"name": "r²SCAN+rVV10", "program": "dft", "known_error": "On compounds whose moments are Gd's in our tests, it told rightly whether a magnet has a net moment or is an antiferromagnet in 74 of 88, and gave a net moment to 14 of the 68 antiferromagnets. Its competing phases and elements may have used any of our builds. Put on one zero, their energies agreed within 0.13 meV per atom in nine of ten, but about one magnetic run in fifty ended in another state."}, "notes": ["The moments are spins alone, and a site's is that within a sphere whose radius is about 0.4 of its atom's shortest bond.", "The values with spin–orbit coupling rest on a further run, with no atom moved and the spins started along c. All the others leave it out.", "Without a U, r²SCAN+rVV10 can turn an insulating oxide or halide with moments into a metal."], "caution": "Some of these results are doubtful; see the notes after them.", "values": {"magnetic_order": "antiferromagnetic", "kind_of_order_is_decided_in_this_method": true, "net_moment_μB_per_formula_unit": 0.0, "site_moments_μB": {"Gd": [7.04, -7.04]}, "with_spin_orbit": {"sizes_of_spin_moments_μB": {"Gd": 7.02}}, "without_it_on_the_same_k_points": {"sizes_of_spin_moments_μB": {"Gd": 7.05}}, "list_of_orders": [{"order": "the ground state's order (spins opposed in 2/3 of the Gd–Gd pairs at 4.11 Å, 1/3 at 7.11 Å and all at 10.58 Å)", "energy_meV_per_magnetic_atom": -10.8}, {"order": "spins opposed in 2/3 of the Gd–Gd pairs at 4.11 Å, 2/3 at 7.11 Å and none at 10.58 Å", "energy_meV_per_magnetic_atom": -8.0}, {"order": "spins opposed in 2/3 of the Gd–Gd pairs at 4.11 Å, 2/3 at 7.11 Å and all at 10.58 Å", "energy_meV_per_magnetic_atom": -7.7}, {"order": "parallel spins", "energy_meV_per_magnetic_atom": 0}]}, "structure": {"cell": {"a": 4.106, "c": 10.578}, "sites": [["Gd", "1a", 0, 0, 0], ["Y", "1b", "1/3", "2/3", 0.2832], ["P", "1c", "2/3", "1/3", 0.1438], ["I", "1a", 0, 0, 0.4756], ["I", "1b", "1/3", "2/3", 0.805]], "relaxed_in": "r²SCAN+rVV10", "starting_structure": "a calculated one from the Open Quantum Materials Database"}, "ground_state": {"method": "r²SCAN+rVV10", "program": "dft", "energy_above_hull_meV_per_atom": 0}, "notes_on_the_results": {"notes": ["By their coarse meshes of k-points, the list's energies can be several meV off.", "Spins are opposed in 2/3 of the Gd–Gd pairs at 4.11 Å.", "This is the lowest state found from five collinear starts. The list's distances and energies, per Gd, are from rougher runs with fewer k-points, on the structure relaxed from parallel spins. With the two compared states relaxed and with the full k-points, this state lies 11.2 meV per Gd below parallel spins. The list leaves out further states, from +0.9 up.", "By our own fit to the orders' energies, the Gd–Gd pairs at 4.11 Å favour opposed spins, yet this order has 1/3 of them parallel. So a non-collinear order, which this search leaves out, may be lower.", "r²SCAN+rVV10 can choose the wrong magnetic order in a metal."]}}